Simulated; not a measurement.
{"formula": "RbAgMg2F6", "space_group": "P4/mmm", "property": "effective masses", "method": {"name": "r²SCAN without spin–orbit coupling or phonons, as the bare bands' conductivity masses, averaged over each edge's carriers at 300 K", "program": "The DFT code and BoltzTraP2 26.3.1", "known_error": "We have no test on bands as narrow as its holes', whose masses depend strongly on the functional, and whose real carriers often hop as small polarons, while in our tests the electrons' masses of 12 semiconductors were 8% off HSE06's."}, "notes": ["A carrier's mass is the harmonic mean over directions.", "The distance to the next band is the least at one k-point, among the states within 0.1 eV of the edge.", "Values are capped at 50 mₑ. A heavier mass is only rough, and the interpolation's noise can make it far too light.", "The remaining notes are on the crystal's structure and ground state.", "r²SCAN puts Cu's and Ag's filled d levels too high, so such a compound's gap is typically 1 to 2 eV too narrow, and can close."], "caution": "Some of these results are doubtful; see the notes after them.", "values": {"electron_mass_mₑ": 0.68, "electron_masses_by_direction_mₑ": {"in the ab plane": 0.61, "along c": 0.88}, "electron_density_of_states_mass_mₑ": 0.68, "effective_density_of_conduction_states_at_300_K_per_cm3": 1.4e+19, "conduction_bottom_at": "Γ", "distance_to_the_next_conduction_band_eV": 4.32, "hole_mass_mₑ": 4.2, "hole_masses_by_direction_mₑ": {"in the ab plane": 2.8, "along c": "over 50"}, "hole_density_of_states_mass_mₑ": 9.1, "effective_density_of_valence_states_at_300_K_per_cm3": 6.9e+20, "valence_top_at": "X", "distance_to_the_next_valence_band_eV": 0.05}, "structure": {"cell": {"a": 3.987, "c": 7.964}, "sites": [["Rb", "1a", 0, 0, 0], ["Ag", "1b", 0, 0, 0.5], ["Mg", "2h", 0.5, 0.5, 0.2565], ["F", "1c", 0.5, 0.5, 0], ["F", "1d", 0.5, 0.5, 0.5], ["F", "4i", 0, 0.5, 0.2597]], "relaxed_in": "r²SCAN", "starting_structure": "a calculated one, made by putting other elements into a structure from the Materials Project or the Crystallography Open Database and relaxing it with the learned potential PET-OMat"}, "ground_state": {"method": "r²SCAN", "program": "dft", "energy_above_hull_meV_per_atom": 11, "magnetic_order": "none"}, "notes_on_the_results": {"notes": ["Holes, whose edge lies at X: 2.78 mₑ in the ab plane and over 1600 along c, with a harmonic mean of 4.17. Their density-of-states mass, with all bands and valleys, is 9.09 mₑ. At the edge's own wavevector, the next band lies 0.17 eV lower. Among the states within 0.1 eV of the edge, that vertical distance falls to about 0.05 eV.", "With spin–orbit coupling the valence top is at R, so the holes' masses may differ from these."]}, "run_times": {"this_property": ["r²SCAN single point with band energies, 3 runs (10 atoms, 64 k-points): from 5 s (bands at 1 k-point) to 19 s (bands at 56 k-points) on 4 vCPUs (Intel Xeon), summing to 34 s.", "r²SCAN single point with band energies, 3 runs (10 atoms, 64 k-points): from 4 s to 13 s (both of those: bands at 320 k-points) on 16 vCPUs, summing to 24 s.", "BoltzTraP2, band interpolation and Boltzmann transport (10 atoms, 6 bands, 345 irreducible k-points): 7 s on 4 vCPUs (Intel Xeon).", "Together these used 9.1 vCPU-minutes."]}}